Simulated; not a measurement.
{"material": "amorphous Al₈₀La₂₀ oxide", "family": "amorphous high-κ oxides", "design": {"base": "Al", "second": "La", "second_percent": 20, "third": null, "third_percent": 0, "fourth": null, "fourth_percent": 0, "nitrogen": 0}, "nominal_atomic_percent": {"Al": 32.0, "La": 8.0, "O": 60.0}, "method": "One cell of this glass, which learned potentials quenched from the melt and DFT then relaxed. One cell's values scatter about the glass's. Springs kept the hot anions from pairing. So fast a quench leaves more disorder than a real glass has, and the composition may really crystallise or unmix. VASP then calculated the cells in r²SCAN+rVV10 at one k-point, without spin. A cell counts as relaxed if no force is over 0.15 eV/Å. A learned potential proposes how the ions follow a strain or a field, and directions in which it slides are pinned. That can leave one cell's modulus a fifth too high. The moduli are Voigt's averages, an upper bound. Neighbours are counted within 1.32 times the cation's usual distance to its three nearest anions, and their means are over the cations. The mean bond length averages each kind of bond's median. The formation energy is from the elements' crystals and molecules, whose runs had their own cutoff and k-meshes, with no correction. The electrons' responses are plain r²SCAN's. The spectrum is of independent electrons on a finer mesh, with the empty bands raised by HSE06's shift. Tauc's line is fitted where α is 30,000 to 200,000 per cm, and no gap is given where it ends well below the cells' lowest transitions. The index is at 633 nm, from ε∞ in a finite field, with that spectrum's dispersion.", "check_against_measurements": {"summary": "Against measurements on dense films and bulk glasses of oxides and oxynitrides, this method's mean error, and its root-mean-square error in a change, were: density 1% low and 5% (45 cases); Young's modulus 18% low and 21% (29 cases); index 1% high and 3% (34 cases); dielectric constant κ 3% low and 37% (76 cases); Tauc gap 13% low and 23% (31 cases, and 1 with no value). Over amorphous materials of all sorts, they were 1% high and 2% for 50 bond lengths, and 1% high and 13% for 53 coordination numbers. No formation energy or thermal conductivity was compared.", "properties": {"density": {"bar": "met", "least_change_taken_as_resolved": "12%"}, "Young's modulus": {"bar": "missed, with an error in a change of 21% (23% among films), against a bar of 11% and 64% for predicting no change", "least_change_taken_as_resolved": "26%"}, "refractive index": {"bar": "missed, with an error in a change of 4.1% among films, against a bar of 3.5% and 19% for predicting no change", "least_change_taken_as_resolved": "7%"}, "dielectric constant κ": {"bar": "missed, with an error in a change of 37% (45% among films), against a bar of 15% and 90% for predicting no change", "least_change_taken_as_resolved": "57%"}, "Tauc gap": {"bar": "missed, with an error in a change of 23%, against a bar of 9% and 39% for predicting no change", "least_change_taken_as_resolved": "26%"}, "mean bond length": {"bar": "missed, with an error in a change of 2.7% among films, against a bar of 2% and 22% for predicting no change", "least_change_taken_as_resolved": "4%"}, "mean coordination number": {"bar": "missed, with an error in a change of 13% (15% among films), against a bar of 10% and 69% for predicting no change", "least_change_taken_as_resolved": "17%"}}}, "atoms_in_the_cell": {"Al": 32, "La": 8, "O": 60}, "density_g_per_cm3": 4.027, "youngs_modulus_gpa": 135.96, "mean_coordination": 5.275, "mean_bond_length_angstrom": 2.039, "formation_energy_ev_per_atom": -3.354, "bulk_modulus_gpa": 107.922, "shear_modulus_gpa": 52.696, "failures": [], "structure_from_the_learned_potential": {"cubic_cell_side_angstrom": 10.66, "positions_angstrom": {"Al": [[8.719, 0.487, 6.011], [4.252, 7.849, 1.474], [5.787, 8.284, 8.879], [6.223, 4.384, 4.955], [10.071, 2.018, 3.284], [2.041, 9.981, 8.193], [1.991, 4.054, 3.992], [10.063, 3.521, 9.855], [10.493, 1.307, 8.239], [8.179, 6.74, 8.209], [7.325, 6.786, 2.579], [5.111, 6.941, 4.306], [8.279, 3.892, 7.403], [3.607, 4.784, 6.429], [3.122, 7.54, 9.543], [6.141, 1.702, 5.09], [8.695, 4.131, 1.352], [1.885, 1.054, 2.415], [5.248, 2.862, 7.706], [8.341, 6.095, 5.256], [0.03, 6.506, 4.294], [9.673, 9.422, 8.911], [1.624, 8.311, 0.819], [0.318, 0.241, 0.377], [7.38, 9.58, 0.692], [2.326, 8.574, 3.766], [7.029, 8.724, 6.095], [6.958, 1.968, 2.427], [3.129, 7.845, 6.7], [4.529, 10.517, 7.232], [4.222, 3.156, 2.055], [5.525, 9.979, 3.823]], "La": [[5.852, 4.769, 10.32], [9.624, 9.408, 3.307], [7.521, 1.467, 9.436], [2.601, 1.242, 5.389], [4.443, 0.322, 0.471], [2.714, 2.462, 9.193], [0.582, 6.1, 7.948], [1.868, 5.135, 1.089]], "O": [[6.32, 3.002, 3.822], [1.163, 2.516, 3.448], [6.782, 3.612, 8.244], [1.521, 6.957, 10.327], [5.372, 3.142, 5.964], [4.305, 7.644, 8.173], [9.524, 7.812, 8.435], [1.935, 8.174, 8.135], [6.774, 0.591, 3.64], [6.79, 6.894, 9.196], [2.018, 0.826, 0.65], [7.32, 1.426, 6.399], [9.777, 1.081, 4.737], [6.029, 8.49, 4.686], [6.847, 5.962, 4.159], [4.041, 1.571, 7.235], [5.845, 2.962, 1.385], [5.951, 9.213, 10.359], [2.514, 7.631, 2.236], [3.598, 1.619, 2.642], [8.987, 5.211, 8.357], [0.722, 8.1, 4.293], [4.046, 4.172, 8.061], [9.511, 2.745, 7.948], [3.019, 9.707, 6.572], [0.899, 5.284, 3.461], [5.288, 1.978, 9.381], [3.621, 10.444, 8.884], [3.541, 7.835, 4.836], [8.647, 2.808, 2.564], [4.663, 9.455, 2.376], [4.174, 6.577, 0.076], [4.835, 5.528, 5.383], [4.918, 0.3, 5.256], [3.19, 8.853, 0.174], [7.609, 5.479, 1.43], [10.068, 6.013, 5.844], [8.411, 9.532, 5.455], [7.734, 8.479, 1.996], [0.609, 10.043, 9.366], [0.247, 9.22, 1.191], [2.483, 3.657, 5.61], [3.504, 3.578, 0.439], [2.537, 6.162, 6.675], [8.3, 3.376, 10.448], [6.074, 9.456, 7.47], [10.446, 1.691, 9.99], [8.672, 9.957, 10.213], [7.022, 0.642, 1.076], [5.372, 6.928, 2.511], [1.386, 0.992, 7.528], [2.005, 10.321, 3.562], [9.034, 6.879, 3.673], [10.357, 4.311, 0.845], [7.593, 7.125, 6.564], [3.365, 4.37, 2.964], [7.86, 4.439, 5.8], [10.558, 0.836, 2.077], [1.0, 4.105, 9.245], [9.353, 0.073, 7.682]]}}, "structure_relaxed_by_dft": {"cubic_cell_side_angstrom": 10.656, "positions_angstrom": {"Al": [[8.712, 0.491, 6.019], [4.251, 7.849, 1.469], [5.783, 8.273, 8.883], [6.214, 4.386, 4.947], [10.065, 2.026, 3.287], [2.041, 9.981, 8.189], [1.992, 4.058, 3.993], [10.055, 3.524, 9.843], [10.491, 1.306, 8.236], [8.181, 6.733, 8.208], [7.317, 6.791, 2.576], [5.11, 6.938, 4.308], [8.275, 3.886, 7.396], [3.616, 4.774, 6.434], [3.119, 7.536, 9.535], [6.132, 1.703, 5.088], [8.694, 4.139, 1.347], [1.883, 1.059, 2.419], [5.257, 2.849, 7.703], [8.335, 6.086, 5.249], [0.028, 6.501, 4.293], [9.675, 9.418, 8.919], [1.619, 8.31, 0.816], [0.314, 0.249, 0.381], [7.374, 9.58, 0.701], [2.326, 8.571, 3.766], [7.028, 8.715, 6.097], [6.957, 1.974, 2.425], [3.132, 7.836, 6.696], [4.529, 10.513, 7.238], [4.233, 3.156, 2.063], [5.527, 9.977, 3.818]], "La": [[5.851, 4.763, 10.31], [9.629, 9.411, 3.317], [7.534, 1.456, 9.425], [2.607, 1.244, 5.382], [4.434, 0.324, 0.473], [2.713, 2.466, 9.178], [0.583, 6.094, 7.944], [1.876, 5.133, 1.092]], "O": [[6.303, 3.002, 3.814], [1.165, 2.519, 3.442], [6.779, 3.616, 8.245], [1.52, 6.952, 10.32], [5.365, 3.149, 5.962], [4.307, 7.64, 8.166], [9.521, 7.811, 8.428], [1.932, 8.174, 8.13], [6.777, 0.594, 3.641], [6.791, 6.887, 9.194], [2.012, 0.839, 0.652], [7.301, 1.417, 6.41], [9.766, 1.094, 4.743], [6.022, 8.49, 4.69], [6.84, 5.964, 4.157], [4.044, 1.57, 7.23], [5.85, 2.966, 1.377], [5.951, 9.207, 10.362], [2.515, 7.633, 2.233], [3.602, 1.616, 2.647], [8.986, 5.2, 8.359], [0.72, 8.096, 4.298], [4.055, 4.165, 8.07], [9.503, 2.738, 7.941], [3.022, 9.7, 6.573], [0.899, 5.283, 3.449], [5.3, 1.949, 9.367], [3.617, 10.446, 8.886], [3.537, 7.826, 4.837], [8.644, 2.811, 2.559], [4.668, 9.457, 2.369], [4.183, 6.578, 0.065], [4.837, 5.532, 5.39], [4.913, 0.299, 5.25], [3.188, 8.846, 0.171], [7.608, 5.49, 1.42], [10.061, 5.991, 5.838], [8.409, 9.532, 5.461], [7.734, 8.487, 2.012], [0.611, 10.055, 9.361], [0.246, 9.228, 1.191], [2.481, 3.657, 5.611], [3.499, 3.561, 0.447], [2.544, 6.152, 6.686], [8.298, 3.38, 10.441], [6.074, 9.45, 7.475], [10.437, 1.696, 9.986], [8.67, 9.955, 10.221], [7.016, 0.645, 1.077], [5.373, 6.938, 2.512], [1.38, 0.984, 7.513], [1.996, 10.317, 3.561], [9.03, 6.873, 3.669], [10.358, 4.313, 0.831], [7.593, 7.116, 6.562], [3.369, 4.371, 2.967], [7.853, 4.431, 5.793], [10.55, 0.843, 2.08], [0.994, 4.095, 9.217], [9.341, 0.073, 7.691]]}}, "run_times": ["melt and quench on the learned potential PET-MAD-S 1.6 (with VASP's single points, to correct its pressure), 6 runs (100 atoms): 4,714 to 11,483 s each on 4 vCPUs (AMD EPYC, Intel Xeon).", "r²SCAN+rVV10 relaxation in VASP, 6 runs (100 atoms): 334 to 596 s each on 16 vCPUs (AMD EPYC).", "r²SCAN response to a field in VASP, 4 runs (100 atoms): 1,018 to 1,665 s each on 16 vCPUs (AMD EPYC, Intel Xeon).", "r²SCAN+rVV10 force constants in VASP, 4 runs (100 atoms): 538 to 1,005 s each on 16 vCPUs (AMD EPYC, Intel Xeon).", "r²SCAN+rVV10 elastic constants in VASP, 6 runs (100 atoms): 732 to 1,639 s each on 16 vCPUs (AMD EPYC, Intel Xeon).", "HSE06 levels in VASP, 4 runs (100 atoms): 161 to 260 s each on 16 vCPUs (AMD EPYC, Intel Xeon).", "r²SCAN optical spectrum in VASP, 4 runs (100 atoms): 525 to 1,573 s each on 16 vCPUs (AMD EPYC)."]}